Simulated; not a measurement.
{"fragment": "H", "formula": "H", "covered_by": "Si*, 9 in the cell, or 7.8 a nm²", "face": "NiSi(111)", "about": "Part of a network of reactions for the thermal atomic layer deposition of NiSi on itself. The slab was cut from the crystal at rev-vdW-DF2's lattice (a = 5.156, b = 3.364, c = 5.600 Å), and is 8.2 Å thick, with its lowest 57% of atoms held and Ni and Si outermost. In rev-vdW-DF2 it had the lowest surface energy, by only 1 to 3%, of 39 endings of 9 low-index faces that aren't polar, each in its smallest cell, at chemical potentials midway between those of the film's equilibria with its two neighbouring solids. In rev-vdW-DF2's tests of this slab with Cl, CO and an adatom, a finer k-mesh than the energies' moved an energy of adsorption by up to 0.01 eV (0.8%), a wider cell (where the site was the same) by 0.009 eV (0.7%), and more held layers by 0.03 eV (2.3%), where the percentages are of those energies' mean size.", "method": "Plane-wave PAW DFT in our DFT code. rev-vdW-DF2 made the structures and vibrations, from starts that learned potentials proposed, and r²SCAN+rVV10, optB88-vdW and RPBE are single points on those structures. optB88-vdW is close kin to rev-vdW-DF2, so their agreement shows little. RPBE has no dispersion, so it binds large fragments too weakly, to the slab and to each other. A star marks what is adsorbed. Energies are electronic, with no zero-point energy unless they say so. PET-MAD ran with D3 dispersion. The slab is Ni42Si48, with its lowest 51 atoms held, in a cell of 1.16 nm² by 25 Å, with a dipole correction. Its k-mesh is 2×2 shifted for structures and 3×3 shifted for energies, which are extrapolated from a Gaussian smearing of 0.2 eV. Each energy had a search for lower electronic states. rev-vdW-DF2's also tested for a magnet, and the other methods have spin only where it found one. In a bond or a structure the slab's atoms are marked (s) and the layer's (l), and z is from the slab's highest atom under the layer alone. Atoms count as bonded within 1.22 times the sum of their covalent radii plus 0.1 Å, and hollows of different stacking aren't told apart. Wavenumbers are with the slab held still, so by the reduced mass the stretch of a bond to one of its atoms is too low, by up to about half where that atom is much the lighter. The layer is held still too, so the stretch of a heavy atom's bond to one of its light atoms can be several times too low. The layer serves as the surface. Its atoms stay near their places in the lowest arrangement found in which all touch the slab, and none of the slab's moves by over about 1.8 Å. Each energy is taken against that layer alone. Whatever the equation names is added to the whole layer. Whether such a layer would form, or last at a process's temperature, isn't tested here.", "the_layer_alone_in_rev-vdW-DF2": {"copies_by_their_bonds": {"Si to 1 Ni and 3 Si": 2, "Si to 1 Ni and 1 Si": 2, "Si to 2 Ni and 3 Si": 2, "Si to 1 Ni and 2 Si": 1, "Si to 2 Ni and 1 Si": 1, "Si to 3 Si": 1}, "contacts_of_bonding_length_between_copies": {"Si–Si": 8}}, "known_errors": ["Against 9 binding energies of H, O and small molecules on Ru, Rh and Ir, derived from measurements, the mean absolute error was 0.33 eV (29% of the mean size) in rev-vdW-DF2, 0.49 (43%) in r²SCAN+rVV10, 0.33 (29%) in optB88-vdW and 0.29 (25%) in RPBE. In rev-vdW-DF2, all of them were too strong. RPBE's error is mostly that of NH₃ and two alkanes, which it binds too weakly or not at all. In rev-vdW-DF2, 7 differences between them of over 0.2 eV (0.61 on average) were 25% off, and 100% had the right sign. So rev-vdW-DF2 missed our pass mark (0.2 eV and 25%, with differences under 50% off and 85% right in sign). Trends between faces are barely tested. No measured case had a halogen, a precursor or a large ligand, or was on Mo or a compound.", "That check is of clean faces. Among spectators only two values were checked, water's binding among O on Ru and CO's barrier to burning among O on Rh (with 0.44 of a layer, against the measured 0.5), and the mean absolute error was 0.18 eV (20% of the mean size) in rev-vdW-DF2, 0.33 (37%) in r²SCAN+rVV10, 0.18 (21%) in optB88-vdW and 0.27 (30%) in RPBE. These are too few for a pass.", "A lower arrangement may exist. A fragment that is no step's reactant has seldom had such a start.", "Of 161 random states and tops on covered faces, a search twice as long from another seed found one lower by over 0.1 eV for 29 (18%), by 1.12 eV at most, and only a higher one for 25. It found one for 1 of the 2 that had none.", "In 14 random cases with no spin in the narrower cells, VASP's r²SCAN+rVV10 gave the saddles' heights over their two ends within 0.008 eV of this program's on average (1.0% of their mean size), and 0.04 eV at worst."], "search": "The learned potential PET-MAD relaxed 32 starts. Another learned potential relaxed the lowest again, with more starts. DFT relaxed 5 of the proposed structures.", "reaction": "0.5 H2(g) → H*", "its_energy_eV": {"covered": {"rev-vdW-DF2": -0.28, "r²SCAN+rVV10": -0.35, "optB88-vdW": -0.35, "RPBE": -0.19, "range": "0.16 eV, 55% of their mean size (0.07 eV without RPBE)", "signs": "agree"}, "clean": {"rev-vdW-DF2": -0.61, "r²SCAN+rVV10": -0.74, "optB88-vdW": -0.61, "RPBE": -0.53}}, "rise_from_the_clean_face_eV": {"rev-vdW-DF2": 0.33, "r²SCAN+rVV10": 0.39, "optB88-vdW": 0.27, "RPBE": 0.34, "range": "0.12 eV, 36% of their mean size (0.12 eV without RPBE)", "signs": "agree"}, "in_rev-vdW-DF2": {"bonded": "H to 1 Si", "bonded_on_the_clean_face": "H to 1 Si", "bonds_to_the_slab_Å": {"H1–Si(l)": [1.51]}, "bader_charge_e": -0.62, "work_function_eV": {"the_layer_alone": 4.68, "with_it": 4.57}, "wavenumbers_cm-1": "479 586 2028", "structure_Å": "H1 0.00 0.00 2.94; Si(l) -0.56 0.06 1.54"}, "notes_on_the_results": {"doubts": ["H* moves an atom of the slab or the layer by 0.92 Å, so it doesn't simply lie on the face as that was cut."]}, "run_times": ["a search for a fragment's layers with the learned potential PET-MAD (111 atoms): 1,681 s on 16 vCPUs (AMD EPYC).", "anneals by molecular dynamics, and relaxations with a learned potential, and not DFT (99 atoms): 115 s on one shared H100.", "relaxations with a learned potential, and not DFT, 2 runs (99 to 100 atoms): 1 to 7 s each on one shared H100.", "rev-vdW-DF2 relaxation of a slab in our DFT code, 10 runs (99 to 100 atoms): 56 to 215 s each on 16 vCPUs (AMD EPYC, Intel Xeon).", "rev-vdW-DF2 single point on a slab in our DFT code, with a search for lower electronic states, 3 runs (99 to 100 atoms): 49 to 536 s each on 16 vCPUs (AMD EPYC, Intel Xeon).", "a search for a fragment's poses with the learned potential PET-MAD (100 atoms): 107 s on 16 vCPUs (Intel Xeon).", "r²SCAN+rVV10 single point on a slab in our DFT code, with a search for lower electronic states, 2 runs (99 to 100 atoms): 164 to 235 s each on 16 vCPUs (AMD EPYC).", "optB88-vdW single point on a slab in our DFT code, with a search for lower electronic states, 2 runs (99 to 100 atoms): 69 to 145 s each on 16 vCPUs (AMD EPYC, Intel Xeon).", "RPBE single point on a slab in our DFT code, with a search for lower electronic states, 2 runs (99 to 100 atoms): 45 to 55 s each on 16 vCPUs (AMD EPYC, Intel Xeon).", "rev-vdW-DF2 force constants of an adsorbate by finite differences in our DFT code (100 atoms): 160 s on 16 vCPUs (Intel Xeon)."]}